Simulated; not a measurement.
{"formula": "SbAsTeSe2", "space_group": "R3m", "property": "self-trapping of a carrier as a small polaron", "of": {"carrier": "hole"}, "method": {"name": "r²SCAN+rVV10 supercell at one k-point, searched from several distortions in PBEsol, with the carrier's self-interaction avoided by taking its energy from an orbital of the distorted, neutral cell and its forces from a run with a twentieth of it", "program": "VASP 6.6.1, with our DFT code for the permittivities", "known_error": "In 34 cases in oxides and halides, of which only three were free holes, it agreed with measurement on whether a carrier traps itself."}, "notes": ["Only a few of the crystal's bonds and sites were distorted, so a trap elsewhere isn't ruled out.", "The values leave out spin–orbit coupling.", "The remaining notes are on the crystal's structure and ground state.", "The ground state's two gaps alone don't show whether spin–orbit coupling has inverted the bands.", "Without spin–orbit coupling, a narrow gap in r²SCAN+rVV10 of a compound of Sb, Te, Hg or Tl can be too wide as well as too narrow.", "With spin–orbit coupling a gap in r²SCAN+rVV10 is usually too narrow, unless the bands are inverted, so it needn't be nearer the real one than the gap without."], "structure": {"cell": {"a": 3.994, "c": 29.117}, "sites": [["Sb", "3a", 0, 0, 0], ["As", "3a", 0, 0, 0.2115], ["Te", "3a", 0, 0, 0.8235], ["Se", "3a", 0, 0, 0.3875], ["Se", "3a", 0, 0, 0.6035]], "relaxed_in": "r²SCAN+rVV10", "starting_structure": "a calculated one, made by putting other elements into a structure from the Materials Project or the Crystallography Open Database and relaxing it with the learned potential PET-OMat"}, "values": {"trapping_energy_eV": 0.0}, "ground_state": {"method": "r²SCAN+rVV10", "program": "our DFT code", "energy_above_hull_meV_per_atom": 6, "magnetic_order": "none"}, "notes_on_the_results": {"notes": ["The supercell has 50 atoms, and its images lie 10.6 Å apart. In that cell, at one mean-value k-point, away from Γ, VASP relaxed seven starting distortions with PBEsol, in which none bound the hole, and then the likeliest of them with r²SCAN+rVV10. In r²SCAN+rVV10, at that k-point, the undistorted cell's highest filled orbital is 54% on Se, 21% on Te, 19% on Sb and 6% on As, counting only what lies within spheres about the atoms.", "No self-trapped hole was found. From the likeliest starting structure it spread too far to count as localised in both functionals, even when the forces that it exerts on the atoms were artificially increased. So the trapping energy is given as 0. A large polaron, wider than the cell, isn't ruled out.", "A starting distortion around a single atom was calculated for Se, Te, Sb and As."]}, "run_times": {"this_property": ["Our DFT code, r²SCAN single point, 2 runs (5 atoms): 6 s (100 k-points) and 8 s (392 k-points) on 4 vCPUs (AMD EPYC).", "Our DFT code, r²SCAN single point with band energies, 3 runs (5 atoms, 200 k-points): from 6 s (bands at 3 k-points) to 18 s (bands at 104 k-points) on 4 vCPUs (AMD EPYC), summing to 32 s.", "Our DFT code, r²SCAN DFPT permittivity and Born charges with their ground state (5 atoms, 100 k-points): 3.9 min on 4 vCPUs (AMD EPYC 9R45).", "Our DFT code, r²SCAN DFPT Γ-point phonons with their ground state (5 atoms, 100 k-points): 17 min on 4 vCPUs (Intel Xeon Platinum 8375C)."]}}